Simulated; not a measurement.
{"formula": "RbCoF3", "space_group": "Pm-3m", "property": "relaxed structure and formation energy", "method": {"name": "r²SCAN+U (U = 2.3 eV on Co)", "program": "dft", "known_error": "On oxides and halides with a U in our tests, it missed measured formation enthalpies by 0.03 eV per atom and volumes by 1% on average. Its competing phases and elements may have used one too. Put on one zero, their energies agreed within 0.13 meV per atom in nine of ten, but about one magnetic run in fifty ended in another state."}, "notes": ["A learned potential took the relaxation's first steps, and DFT finished it. No distortion of lower symmetry was looked for, except any that an order of spins or orbitals brings, so the crystal may be unstable against one.", "The hull is built from a list of measured and predicted phases of these elements, in the same method. Most of those were relaxed by a learned potential and then loosely by DFT, which in a few left the potential's cell as it was.", "The energies of the metals with a U, and of O₂, F₂ and Cl₂, each have a shift that is fitted to measured formation enthalpies.", "In our tests on fluorides of Cr and Co, the method favoured the metal's higher valence by about 0.2 eV per metal atom, which bears on the energy above the hull.", "The formation energy is relative to bcc Rb, Co's fitted energy and F₂'s fitted energy.", "Its gap is called direct or indirect in the zone of the magnetic cell, which is twice as large as the crystal's primitive cell and folds its bands.", "In our tests on five chlorides and bromides, the gap in r²SCAN with a U was up to 1.5 eV too narrow. We have tested no fluoride, whose gap may be several eV too narrow.", "r²SCAN+U can choose the wrong magnetic order, or give one to a crystal that really has none."], "caution": "Some of these results are doubtful; see the notes after them.", "values": {"formation_energy_eV_per_atom": -2.68, "energy_above_hull_meV_per_atom": 0, "band_gap_eV": 3.91, "gap_is_direct": true, "least_direct_gap_eV": 3.91, "density_g_per_cm3": 4.77, "volume_Å3_per_atom": 14.01, "magnetic_order": "antiferromagnetic", "kind_of_order_is_decided_in_this_method": true, "net_moment_μB_per_formula_unit": 0.0, "dimensions_of_bonding": 3, "is_polar": false, "nearest_neighbours_Å": {"Co–F": 2.06, "Rb–F": 2.92}, "neighbours": {"Rb": "12 F at 2.92 Å [RbF₁₂ cuboctahedron]", "Co": "6 F at 2.06 Å [CoF₆ octahedron]", "F": "2 Co at 2.06 Å (180° apart) and 4 Rb at 2.92 Å"}, "shortest_distances_of_other_pairs_Å": {"Rb–Co": 3.57}, "lowest_mixture_of_other_formulas": [{"formula": "Rb3Co2F7", "space_group": "I4/mmm", "share_of_atoms": 0.8, "formation_energy_eV_per_atom": -2.726, "structure_is_by_analogy": true}, {"formula": "CoF2", "space_group": "P4_2/mnm", "share_of_atoms": 0.2, "formation_energy_eV_per_atom": -2.363, "structure_is_from": "the Materials Project"}], "energy_above_that_mixture_meV_per_atom": -27}, "measured": ["Measured: density 4.76 g/cm³ (perovskite).", "Measured: density 4.757 g/cm³ (perovskite (cubic), 295 K, X-ray)."], "structure": {"cell": {"a": 4.123}, "sites": [["Rb", "1a", 0, 0, 0], ["Co", "1b", 0.5, 0.5, 0.5], ["F", "3c", 0, 0.5, 0.5]], "relaxed_in": "r²SCAN+U (U = 2.3 eV on Co)", "before_relaxation": {"source": "a calculated one from the Materials Cloud three-dimensional crystals database, as copied in the data set Massive Atomic Diversity", "space_group": "Pm-3m", "cell": {"a": 4.081}, "sites": [["Rb", "1a", 0, 0, 0], ["Co", "1b", 0.5, 0.5, 0.5], ["F", "3c", 0, 0.5, 0.5]]}}, "notes_on_the_results": {"notes": ["Through its 6 F, Co shares corners with 6 Co (Co–F–Co 180°). That count leaves out Rb.", "Another structure of this formula, one from the Materials Project in space group P6_3/mmc, lies 9 meV per atom above the crystal.", "The relaxed crystal is itself among the listed phases, one built by analogy with a form of RbMnF₃.", "Occupations of the d shells' natural orbitals, out of 1 for each spin, with U = 2.3 eV on Co: Co, majority 1.00 × 3, 0.99 × 2 and minority 1.00 × 2, 0.09 × 2, 0.03.", "The electrons with a U may settle in several states, and this is the lowest that a search found in this cell. The orbitals with a U have less symmetry than the starting structure, and the atoms were free to follow."]}, "run_times": {"relaxation_and_ground_state": ["r²SCAN+U single point, 3 runs (5 atoms, 128 k-points, spin-polarised): 8 to 16 s each on 4 vCPUs (Intel Xeon), summing to 34 s.", "r²SCAN+U search for the lowest filling of the orbitals, 3 runs (spin-polarised, light settings): from 3 s to 1.7 min (both of those: 10 atoms, 16 k-points) on 4 vCPUs, summing to 2.1 min.", "r²SCAN+U single point, 11 runs: from 4 s (5 atoms, 128 k-points, spin-polarised, light settings) to 21 s (10 atoms, 4×4×4 k-mesh, spin-polarised) on 4 vCPUs, summing to 1.8 min.", "r²SCAN+U relaxation, 2 runs (5 atoms, 128 k-points, spin-polarised): 17 s (6 steps) and 20 s (4 steps) on 4 vCPUs (Intel Xeon).", "r²SCAN+U relaxation, 4 runs (spin-polarised): from 5 s (5 atoms, 9×9×9 k-mesh, 2 steps) to 18 s (10 atoms, 300 k-points, 2 steps) on 16 vCPUs (AMD EPYC), summing to 46 s.", "r²SCAN+U single point with band energies (10 atoms, 7×7×7 k-mesh, bands at 60 k-points, spin-polarised): 9 s on 16 vCPUs (AMD EPYC).", "r²SCAN+U single point with band energies (10 atoms, 7×7×7 k-mesh, bands at 19 k-points, spin-polarised): 12 s on 4 vCPUs (AMD EPYC).", "Together these used 35 vCPU-minutes."]}}